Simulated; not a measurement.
{"formula": "HfTiO4", "space_group": "P1", "property": "Bader charges", "method": {"name": "r²SCAN, with Bader's analysis of the density", "program": "our DFT code", "known_error": "In our tests on over 100 crystals, our DFT code's and VASP's mean charges of an element differed by 0.01 e in the median, and by about 0.3 e at most, in perchlorates, where our DFT code's match a calculation with all the electrons."}, "notes": ["Sites are numbered by element in the order of the structure's list, and are given only where an element's atoms differ by 0.05 e or more.", "A Bader charge is not an oxidation state: in a salt it's usually smaller, and in an alloy it also counts how the atoms share the space.", "Our own script averages the atoms' charges, and gives any maximum of the density on a bond between two like atoms of a non-metal or metalloid to those atoms.", "The values leave out spin–orbit coupling.", "The remaining notes are on the crystal's structure and ground state.", "In a wide-gap oxide of Ti, V, Nb, Ta, Mo or W, the gap in r²SCAN is typically 0 to 15% below the measured edge of absorption, by our tests."], "values": {"mean_charges_e": {"Hf": 2.74, "Ti": 2.37, "O": -1.28}, "charges_of_unlike_sites_e": {"O1": -1.3, "O2": -1.24, "O3": -1.28, "O4": -1.28, "O5": -1.21, "O6": -1.33, "O7": -1.28, "O8": -1.31, "O9": -1.27, "O10": -1.28, "O11": -1.32, "O12": -1.26, "O13": -1.25, "O14": -1.28, "O15": -1.23, "O16": -1.35}, "mean_basin_volumes_Å3": {"Hf": 9.9, "Ti": 7.0, "O": 12.6}}, "structure": {"cell": {"a": 4.753, "b": 5.609, "c": 10.083, "alpha": 90.34, "beta": 91.18, "gamma": 90.11}, "sites": [["Hf", "1a", 0, 0, 0], ["Hf", "1a", 0.004, 0.0089, 0.4955], ["Hf", "1a", 0.0099, 0.3785, 0.7545], ["Hf", "1a", 0.5113, 0.5134, 0.4921], ["Ti", "1a", 0.0044, 0.3795, 0.2435], ["Ti", "1a", 0.5012, 0.8626, 0.7501], ["Ti", "1a", 0.5002, 0.8772, 0.2459], ["Ti", "1a", 0.5044, 0.515, 1.0023], ["O", "1a", 0.2124, 0.3056, 0.4047], ["O", "1a", 0.2282, 0.075, 0.1707], ["O", "1a", 0.2414, 0.2994, 0.9241], ["O", "1a", 0.2514, 0.0775, 0.6676], ["O", "1a", 0.2629, 0.5744, 0.1598], ["O", "1a", 0.2825, 0.5877, 0.659], ["O", "1a", 0.2755, 0.7895, 0.9046], ["O", "1a", 0.297, 0.8061, 0.4044], ["O", "1a", 0.7012, 0.8023, 0.0878], ["O", "1a", 0.7207, 0.5807, 0.8464], ["O", "1a", 0.7338, 0.7962, 0.5942], ["O", "1a", 0.7528, 0.5846, 0.327], ["O", "1a", 0.7567, 0.082, 0.3271], ["O", "1a", 0.77, 0.0725, 0.8292], ["O", "1a", 0.7727, 0.3116, 0.0832], ["O", "1a", 0.7896, 0.2965, 0.5833]], "relaxed_in": "r²SCAN", "starting_structure": "a calculated one from the Materials Project"}, "ground_state": {"method": "r²SCAN", "program": "our DFT code", "energy_above_hull_meV_per_atom": 29, "magnetic_order": "none"}, "run_times": {"this_property": ["Our DFT code, r²SCAN single point with Bader charges (24 atoms, 144 k-points): 33 s on 16 vCPUs (AMD EPYC)."]}}